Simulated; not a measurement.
{"formula": "Ti2Co2Pt", "space_group": "P4/mbm", "property": "magnetocrystalline anisotropy and orbital moments", "method": {"name": "r²SCAN with spin–orbit coupling, in the projected form, by second variation, summed by tetrahedra, without the spins' canting", "program": "dft", "known_error": "On 20 ferromagnetic metals in our tests, given their measured structures and orders, it had the measured easy direction for 16 and the anisotropy constant within a factor of two for 10, but another order can reverse its sign. r²SCAN has no unique form for spins that can tilt. On 60 random magnets with small cells, in the DFT code but with smearing, older PAW data and coarser k-meshes, the spin–orbit part in its multicollinear form, which we trust less, differed from the projected form's by a median of 21%, and had the other sign for 6."}, "notes": ["With so heavy an element, second variation can be a third off a self-consistent result.", "The anisotropy is for 0 K, and includes the dipolar energy. We haven't tested the orbital moments against measurements.", "The remaining notes are on the crystal's structure and ground state.", "r²SCAN puts the magnetic metals Cr, Fe and Co too low in energy beside many of their compounds, so one that has been made can seem unstable, most of all where that element is among its competing phases.", "r²SCAN can give a metal moments that are too large, or that the real one lacks, and can choose the wrong order."], "values": {"anisotropy_constant_MJ_per_m3": 2.43, "anisotropy_energy_meV_per_magnetic_atom": 0.51, "easy_axis": "c", "direction_is_clear_of_the_k_point_error": true, "orbital_moments_μB": {"spins along c": {"Co": 0.038}, "spins along a": {"Co": 0.038}}}, "structure": {"cell": {"a": 6.752, "c": 2.948}, "sites": [["Ti", "4g", 0.1801, 0.6801, 0], ["Co", "4h", 0.3793, 0.8793, 0.5], ["Pt", "2b", 0, 0, 0.5]], "relaxed_in": "r²SCAN", "starting_structure": "a calculated one from the Alexandria database"}, "ground_state": {"method": "r²SCAN", "program": "dft", "energy_above_hull_meV_per_atom": 77, "magnetic_order": "antiferromagnetic"}, "notes_on_the_results": {"notes": ["In the calculated order, spins are parallel out to 3.74 Å, and opposed in all of the Co–Co pairs at 3.80 Å and in all at 4.81 Å. The real crystal's pattern can be another.", "Spin–orbit coupling is added to the collinear state by second variation. In r²SCAN the spin moments within atomic spheres are Co ±1.09 μB.", "The easy axis is c. Spins at right angles to it, along a, cost 0.51 meV per magnetic atom more, so K = 2.43 MJ/m³, to within about 0.16 from the k-points and how they are summed.", "In meV per magnetic atom, the energy along a less that along c is made of +0.48 from spin–orbit coupling in second variation with smearing, +0.03 from removing the smearing and +0.00 from the dipolar fields between the atoms (without a sample's shape). Half the change in each element's spin–orbit energy is Ti −0.01, Co +0.07, Pt +0.40. That splits what two elements cause together equally between them, and would add up to the first part if second order were exact.", "Orbital moments are means over a site's atoms, projected on orthogonalised (Löwdin) atomic orbitals, in second variation, and positive where parallel to the atom's spin.", "The dipolar part is summed over the spin density of the run without spin–orbit coupling. It leaves out each atom's field on itself, taking an atom to be all the points that lie nearest to it.", "In its projected form, r²SCAN sees the spin density only along the direction that is being tested, so a tilt of the spins away from that direction has no exchange field. Symmetry lets the spins cant when they lie along some of these directions. The projected form leaves out the energy of that canting, which can exceed the whole anisotropy, and reverse its sign.", "The finest k-mesh has 2,592 points. The directions' energies are summed on it by tetrahedra, which have no smearing but converge more slowly with the k-mesh. The density, the spin and orbital moments and the elements' shares have a Gaussian smearing of 0.1 eV. The PAW data and the cutoff, of 627 eV, are the defaults of the DFT code."]}, "run_times": {"this_property": ["r²SCAN single point (10 atoms, 324 k-points, spin-polarised): 30 s on 8 vCPUs (Intel Xeon).", "NumPy and SciPy, dipolar sum over the spin density: 5 s on 8 vCPUs (Intel Xeon).", "r²SCAN single point with force-theorem magnetic anisotropy, continued from the converged state (10 atoms, 324 k-points, 2,592-point k-mesh for the non-self-consistent bands, spin-polarised): 4.3 min on 8 vCPUs (Intel Xeon).", "Together these used 39 vCPU-minutes."]}}